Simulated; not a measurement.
{"formula": "CeMgZn2", "space_group": "Fm-3m", "property": "a calculation that gave no result", "of": {"calculation": "magnetocrystalline anisotropy", "settings": {"functional": "r2SCAN", "self-consistent": false}}, "method": {"name": "magnetocrystalline anisotropy, for the crystal as relaxed in r²SCAN", "program": "dft"}, "notes": ["The remaining notes are on the crystal's structure and ground state.", "r²SCAN leaves the 4f electron of trivalent Ce at the Fermi level, which can make an insulator a metal. A partly filled 4f shell has several states in r²SCAN, and a calculation can end in one that is up to 0.1 eV per atom above the lowest.", "r²SCAN can give a metal moments that are too large, or that the real one lacks, and can choose the wrong order."], "caution": "The crystal's structure or ground state is in some doubt; see the notes after the results.", "structure": {"cell": {"a": 6.962}, "sites": [["Ce", "4a", 0, 0, 0], ["Mg", "4b", 0.5, 0.5, 0.5], ["Zn", "8c", 0.25, 0.25, 0.25]], "relaxed_in": "r²SCAN", "starting_structure": "a measured one from the Crystallography Open Database"}, "ground_state": {"method": "r²SCAN", "program": "dft", "energy_above_hull_meV_per_atom": 0, "magnetic_order": "ferromagnetic", "kind_of_order_is_decided_in_this_method": false}, "notes_on_the_results": {"notes": ["No orbital moments are given, since the spins' response to spin–orbit coupling could not be solved. By its cubic symmetry the crystal has no anisotropy of second order.", "The remaining notes are on the crystal's structure and ground state.", "The magnetic order is undecided, since an order that lay near or below parallel spins in rougher runs has no final run on this structure."]}, "run_times": {"this_calculation": ["r²SCAN single point with force-theorem magnetic anisotropy, stopped by an error (16 atoms, 147 k-points, spin-polarised): 48 s on 16 vCPUs (AMD EPYC)."]}}